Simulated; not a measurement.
{"material": "amorphous Ge₂₄As₁₂Te₆₄", "nominal_atomic_percent": {"As": 12.0, "Ge": 24.0, "Te": 64.0}, "how_its_cells_were_made": "A learned potential (a NEP) cooled 6 melts of about 100 atoms (starting temperature 1200 K) at 0.7 K/ps, under 0.3 GPa, and another, PET-MAD, annealed them. VASP, in r²SCAN+rVV10 without spin, then relaxed each glass's atoms and volume at 0 K. The melts were cooled under a load, which was chosen to bring six trial glasses near their measured densities. So fast a quench leaves more disorder than a real glass has, and the composition may really crystallise or unmix.", "cell": "Number 3 of 6. One cell's values scatter about the glass's.", "atoms_in_the_cell": {"As": 12, "Ge": 24, "Te": 64}, "structure": {"method": "A learned potential's quench, last relaxed in r²SCAN+rVV10 by our DFT code.", "cubic_cell_side_angstrom": 14.935, "positions_angstrom": {"As": [[6.91, 6.67, 3.62], [4.69, 14.18, 9.02], [6.51, 13.17, 10.39], [2.47, 5.46, 1.44], [7.97, 6.86, 5.93], [7.76, 2.89, 7.24], [5.41, 13.25, 6.79], [9.6, 7.14, 1.07], [0.9, 1.44, 1.33], [5.29, 7.23, 8.2], [12.63, 2.3, 6.95], [9.93, 5.25, 6.02]], "Ge": [[7.61, 14.34, 2.21], [14.12, 10.15, 9.66], [8.53, 14.5, 13.44], [13.47, 10.35, 1.85], [10.79, 0.74, 6.24], [1.28, 1.86, 8.21], [11.71, 12.09, 7.36], [9.74, 8.4, 12.64], [5.79, 8.82, 11.31], [0.35, 2.03, 3.67], [4.94, 9.85, 4.98], [14.64, 12.73, 14.01], [3.5, 13.97, 13.32], [12.23, 8.82, 5.54], [14.6, 9.65, 5.78], [3.29, 1.37, 1.93], [2.03, 14.66, 11.46], [12.99, 8.8, 14.68], [13.91, 10.54, 13.02], [1.94, 3.72, 4.65], [11.02, 14.55, 0.99], [5.33, 12.48, 12.47], [11.86, 5.24, 13.27], [11.83, 3.51, 9.0]], "Te": [[7.41, 10.8, 4.77], [10.49, 10.04, 14.51], [7.64, 4.25, 9.43], [9.79, 3.82, 12.48], [8.29, 9.39, 10.69], [1.13, 8.04, 7.23], [12.02, 7.4, 11.77], [7.13, 0.58, 11.46], [12.45, 2.1, 0.71], [13.85, 0.67, 8.57], [13.75, 7.78, 8.71], [1.08, 10.11, 11.43], [1.08, 4.24, 7.14], [9.33, 12.49, 2.2], [8.31, 6.51, 13.78], [14.54, 14.78, 12.39], [10.62, 9.73, 7.4], [4.23, 3.59, 3.0], [12.12, 10.98, 11.1], [3.43, 11.56, 6.22], [2.54, 2.13, 10.53], [7.4, 11.69, 7.39], [2.76, 0.62, 6.42], [5.62, 2.33, 8.71], [4.3, 9.31, 2.48], [0.52, 14.75, 5.03], [2.15, 12.5, 0.02], [10.37, 5.73, 8.6], [4.14, 7.45, 5.83], [0.79, 6.31, 12.45], [10.88, 13.48, 9.44], [11.33, 1.95, 11.13], [12.73, 2.64, 3.4], [11.96, 5.93, 0.88], [9.51, 1.83, 4.22], [3.88, 14.25, 3.43], [7.01, 8.96, 2.03], [8.61, 5.07, 2.46], [4.59, 9.58, 9.14], [14.15, 3.89, 12.69], [14.11, 4.54, 9.8], [2.64, 12.71, 9.79], [6.96, 0.65, 4.41], [4.79, 0.99, 14.65], [6.02, 4.35, 0.56], [3.51, 5.86, 9.67], [11.36, 9.99, 3.39], [12.14, 6.25, 5.02], [0.89, 7.38, 0.02], [8.46, 1.24, 0.52], [1.21, 6.08, 3.67], [13.47, 13.08, 1.42], [5.46, 13.06, 1.43], [5.29, 6.24, 11.75], [7.42, 12.2, 14.06], [0.67, 10.3, 3.48], [11.45, 13.4, 5.16], [0.34, 3.97, 0.76], [4.01, 3.52, 13.65], [4.47, 10.09, 13.16], [11.08, 14.08, 13.22], [6.37, 4.75, 5.87], [14.38, 11.78, 7.51], [9.08, 0.27, 8.1]]}}, "density": {"method": "The volume that VASP's r²SCAN+rVV10 gave after the learned potential's quench.", "known_error": "It was about 4% under the measured density in 32 chalcogenide glasses and films.", "g_per_cm3": 5.39}, "thermal_conductivity": {"method": "Calculated by the harmonic theory of Allen and Feldman, in r²SCAN+rVV10 without spin, by our plane-wave PAW DFT code. That relaxed the cell's atoms again at its volume, to 0.003 eV/Å, and found its force constants by perturbation theory, at 300 eV and Γ. They were interpolated to 4×4×4 wavevectors. The long-ranged forces of the Born charges are left out in this cell, where the filled and empty levels at that k-point, which may be a defect's, lie within 0.5 eV, and the levels there are smeared by 0.05 eV. A mode's diffusivity sums its couplings to the others by the heat flux, and we gave that sum's delta function a Gaussian's standard deviation of 0.29 meV, which is four spacings of the lower half of the modes. The modes have Bose–Einstein statistics, and the structure is frozen at every temperature. Anharmonicity, the long free paths of sound waves, any electrons' heat and a film's interfaces are left out.", "known_error": "It usually reads low, and it failed its check on changes. For about 35 chalcogenide glasses and films at room temperature, it gave a median of about 0.75 of the measured value, and 0.6 to 1.15 for eight in ten. Most bulk selenides read about 0.7, as did Ge₂Sb₂Te₅, the best-measured film, while one laboratory's films and two Te-rich glasses mostly read high. It followed the changes among bulk Ge–Ga–Se glasses, but among like tellurides it did worse than assuming none. Other temperatures are unchecked, and many such glasses soften or crystallise below 600 K.", "at_300_k_w_per_m_k": 0.129, "along_x_y_and_z_at_300_k_w_per_m_k": [0.125, 0.117, 0.144], "by_temperature_w_per_m_k": {"100 K": 0.121, "150 K": 0.126, "200 K": 0.127, "250 K": 0.128, "300 K": 0.129, "400 K": 0.129, "500 K": 0.129, "600 K": 0.13}}, "run_times": ["r²SCAN+rVV10 relaxation, perturbation theory and Allen–Feldman sums in our DFT code (100 atoms): 2,256 s on 16 vCPUs (AMD EPYC)."]}